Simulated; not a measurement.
{"formula": "WO2", "space_group": "Pnma", "property": "effective masses", "method": {"name": "r²SCAN+U without spin–orbit coupling or phonons, as the bare bands' conductivity masses, averaged over each edge's carriers at 300 K", "program": "The DFT code and BoltzTraP2 26.3.1", "known_error": "We have no test on the edges of a gap that may lie between d levels, whose masses depend strongly on the functional and the U."}, "notes": ["A carrier's mass is the harmonic mean over directions.", "The distance to the next band is the least at one k-point, among the states within 0.1 eV of the edge.", "Coordinates of k are in the reciprocal axes of the conventional cell.", "The remaining notes are on the crystal's structure and ground state.", "A real form can lie above another if it is made at high pressure or temperature. DFT can also misrank two forms, as r²SCAN puts rutile above anatase, and hcp Co above bcc.", "A U works against bonds between atoms of Mo or W, and favours moments in their place. There are such bonds in this crystal, whose energy above the hull may therefore be much too high, unless the competing phases have them too.", "In our tests on oxides, the gap in r²SCAN with a U missed measured ones by 0.5 eV on average, and was about as often too wide as too narrow."], "caution": "The crystal's structure or ground state is in some doubt; see the notes after the results.", "values": {"electron_mass_mₑ": 2.7, "electron_masses_by_direction_mₑ": {"along c": 1.7, "along a": 3.4, "along b": 4.1}, "electron_density_of_states_mass_mₑ": 4.1, "effective_density_of_conduction_states_at_300_K_per_cm3": 2.1e+20, "conduction_bottom_at": "Γ", "distance_to_the_next_conduction_band_eV": 0.05, "hole_mass_mₑ": 1.5, "hole_masses_by_direction_mₑ": {"along a": 1.0, "along b": 1.2, "along c": 7.2}, "hole_density_of_states_mass_mₑ": 4.5, "effective_density_of_valence_states_at_300_K_per_cm3": 2.4e+20, "valence_top_at": "zone-boundary point k = (0, 0.5, 0.5)", "distance_to_the_next_valence_band_eV": 0.0}, "structure": {"cell": {"a": 9.709, "b": 8.457, "c": 4.787}, "sites": [["W", "4c", 0.1349, 0.25, 0.0212], ["W", "8d", 0.134, 0.6012, 0.5069], ["O", "4c", 0.2943, 0.25, 0.3053], ["O", "4c", 0.4592, 0.25, 0.7458], ["O", "8d", 0.0441, 0.0865, 0.279], ["O", "8d", 0.1991, 0.0722, 0.777]], "relaxed_in": "r²SCAN+U (U = 3 eV on W)", "starting_structure": "a calculated one from the Open Quantum Materials Database"}, "ground_state": {"method": "r²SCAN+U", "program": "dft", "energy_above_hull_meV_per_atom": 70, "magnetic_order": "none"}, "notes_on_the_results": {"notes": ["Two bands meet at the valence top, to within 5 meV.", "The remaining notes are on the crystal's structure and ground state.", "The crystal lies 70 meV per atom above another structure of this formula, one from the Materials Project in space group P4_2/mnm.", "One compound that might be among its lowest competing phases, W₈O₂₁ (from the Materials Project, space group Pbam, with 116 atoms in its primitive cell), went uncalculated, so the energy above the hull may be too low.", "The lowest calculated mixture of competing phases rests on the fitted energy of W, with which that metal's compounds are usually off by 0.1 eV for each of its atoms, and seldom by over 0.3. Alloys and other metal-rich compounds of W are left out in r²SCAN+U, and one of them might lower the mixture."]}, "run_times": {"this_property": ["r²SCAN+U single point with band energies, 7 runs (36 atoms, 108 k-points): from 19 s (bands at 36 k-points) to 2.5 min (bands at 320 k-points) on 16 vCPUs (Intel Xeon), summing to 8.1 min.", "BoltzTraP2, band interpolation and Boltzmann transport (36 atoms, 9 bands, 614 irreducible k-points): 13 s on 4 vCPUs (Intel Xeon).", "Together these used 2.2 vCPU-hours."]}}